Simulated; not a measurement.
{"formula": "MgIn2Br3Cl", "space_group": "Immm", "property": "band gap", "method": {"name": "HSE06, without phonons or spin–orbit coupling, but for the values that name the coupling", "program": "dft", "known_error": "In our tests on 31 oxides and halides of Zn, Cd, Ga, In, Ge, Sn or Sb, HSE06's gap was nearly always narrower than the measured one, by 0.55 eV on average."}, "notes": ["HSE06's band edges were sought on its k-mesh, at points where the ground state's bands lie at or near their edges, and where its own levels pointed to a narrower gap. So a place that symmetry doesn't fix is usually taken from those bands, and is only rough.", "Coordinates of k are in the reciprocal axes of the conventional cell."], "structure": {"cell": {"a": 4.857, "b": 5.208, "c": 16.537}, "sites": [["Mg", "2a", 0, 0, 0], ["In", "4i", 0, 0, 0.356], ["Br", "2d", 0.5, 0, 0.5], ["Br", "4i", 0, 0, 0.1632], ["Cl", "2b", 0, 0.5, 0.5]], "relaxed_in": "r²SCAN+rVV10", "starting_structure": "a calculated one from the Alexandria database"}, "values": {"band_gap_eV": 3.28, "gap_type": "direct", "valence_top_at": "near k = (0.48, 0, 0)", "conduction_bottom_at": "near k = (0.48, 0, 0)", "least_direct_gap_eV": 3.28, "band_gap_with_spin_orbit_eV": 3.25}, "ground_state": {"method": "r²SCAN+rVV10", "program": "dft", "energy_above_hull_meV_per_atom": 63, "band_gap_eV": 2.81, "magnetic_order": "none"}, "notes_on_the_results": {"notes": ["The gap with spin–orbit coupling is HSE06's, less the 0.03 eV that the coupling takes from the gap in r²SCAN on this structure."]}, "run_times": {"this_property": ["HSE06 single point with band energies (7 atoms, 64 k-points, bands at 5 k-points): 18 s on 16 vCPUs (Intel Xeon).", "r²SCAN single point, 2 runs (7 atoms): 8 s (48 k-points) and 14 s (240 k-points) on 4 vCPUs (Intel Xeon).", "r²SCAN single point with band energies, 2 runs (7 atoms, 48 k-points): 9 s (bands at 15 k-points) and 15 s (bands at 79 k-points) on 4 vCPUs (Intel Xeon).", "r²SCAN+SOC single point with band energies (7 atoms, 48 k-points, with a search for the band edges over many further k-points): 12 s on 16 vCPUs (Intel Xeon).", "Together these used 11 vCPU-minutes.", "Of these, the runs added for a study of the band edges with spin–orbit coupling (methods run: r²SCAN, r²SCAN+SOC) used 6.3 vCPU-minutes.", "A calculation may also rest on runs that weren't added for it."]}}